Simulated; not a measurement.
{"formula": "Ta3Co5B2", "space_group": "P4/mbm", "property": "orbital make-up of the electronic states", "method": {"name": "r²SCAN, with Löwdin's projections of the states", "program": "our DFT code", "known_error": "In our tests on 61 crystals, our DFT code and VASP agreed within 0.05 eV on a centre and 1 point on a share nine times in ten, but another choice of orbitals often changes a share by 10 to 60% of itself, and typically moves a centre by 0.1 eV, or by 0.3 for an early metal's d and 0.7 for a metal's p."}, "notes": ["Our DFT code projects the states on free atoms' orbitals, made orthogonal by Löwdin's method, and our own script averages over energy, so counts and shares are approximate.", "A shell's centre is the mean energy of the middle 80% of its filled states, over all its element's atoms, and its marks are the means around their 10% and 90% points. Its count includes its share of the bonds, so a formally empty shell has one too.", "Energies are from the Fermi level, and states are counted down to −12 eV, or −17 for Ta 5d and B 2p. A shell may have gaps between its marks, so its centre is a mean and needn't be a level. Weight in a distant band can pull a mark far out, and the centre too.", "Densities of states are of both spins, and are converged to about 5%, except beside narrow peaks and in dips. Those at the Fermi level are averaged over about 0.1 eV, so beside a steep edge they take in its tail.", "The rest of the states lies in shells that aren't named, such as most elements' outer s, or in no orbital, as between the atoms. Most metals' empty p shells aren't projected on, so their neighbours' counts and shares take in part of that weight.", "These states are calculated without spin–orbit coupling, which would split Ta 5d.", "The remaining notes are on the crystal's structure and ground state.", "r²SCAN puts the magnetic metals Cr, Fe and Co too low in energy beside many of their compounds, so one that has been made can seem unstable, most of all where that element is among its competing phases.", "r²SCAN can give a metal moments that are too large, or that the real one lacks, and can choose the wrong order."], "caution": "The crystal's structure or ground state is in some doubt; see the notes after the results.", "values": {"filled_shells": {"Ta 5d": {"electrons_per_atom": 4.0, "centre_eV": -3.01, "lower_mark_eV": -5.7, "upper_mark_eV": -0.7}, "Co 3d": {"electrons_per_atom": 7.7, "centre_eV": -2.69, "lower_mark_eV": -4.8, "upper_mark_eV": -1.1}, "B 2p": {"electrons_per_atom": 2.8, "centre_eV": -4.5, "lower_mark_eV": -7.0, "upper_mark_eV": -1.4}}, "states_at_the_fermi_level_per_eV_per_atom": 0.26, "mean_states_per_eV_per_atom_in_ranges_from_the_fermi_level": {"−1.5 to 0 eV": 0.76, "−0.3 to 0 eV": 0.43, "0 to 0.3 eV": 0.34, "0 to 1.5 eV": 0.65}, "shares_at_the_fermi_level_percent": {"Co 3d": 40, "Ta 5d": 40, "B 2p": 10, "the rest": 11}, "states_at_the_fermi_level_per_eV_per_atom_of_its_element": {"Ta 5d": 0.35, "Co 3d": 0.21, "B 2p": 0.13}}, "structure": {"cell": {"a": 8.777, "c": 2.987}, "sites": [["Ta", "2a", 0, 0, 0], ["Ta", "4g", 0.1758, 0.6758, 0], ["Co", "2c", 0, 0.5, 0.5], ["Co", "8j", 0.0682, 0.2226, 0.5], ["B", "4g", 0.3819, 0.8819, 0]], "relaxed_in": "r²SCAN", "starting_structure": "a calculated one from the Materials Project"}, "ground_state": {"method": "r²SCAN", "program": "our DFT code", "energy_above_hull_meV_per_atom": 39, "magnetic_order": "antiferromagnetic"}, "notes_on_the_results": {"notes": ["Within 1.5 eV of the Fermi level the density of states, per eV and atom and averaged over about 0.1 eV, is highest (1.46) at +1.35 eV. Within 1.5 eV of the Fermi level it is lowest (0.26) at the Fermi level.", "The remaining notes are on the crystal's structure and ground state.", "In its magnetic order, a distortion shifts atoms by up to 0.03 Å, which is averaged out in the structure that is given."]}, "run_times": {"this_property": ["Our DFT code, r²SCAN single point with density of states (80 atoms, 48 k-points, 384-point k-mesh for the density of states, spin-polarised): 18 min on 16 vCPUs (AMD EPYC)."]}}